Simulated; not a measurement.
{"reaction": "[Ru(H₂O)₆]²⁺ + NH₃ ⇌ [Ru(NH₃)(H₂O)₅]²⁺ + H₂O", "what": "Binding of NH₃, to give Ru(II) with 1 × ammonia, at a net charge of +2", "ligand": {"name": "ammonia", "as_a_neutral_molecule": "NH₃", "SMILES_without_its_movable_protons,_and_with_its_donors_numbered": "[NH3:1]"}, "about": "An equilibrium in water at 25 °C and infinite dilution, of the sort that decides what wet etches, cleans and polishes dissolve and keep in solution. A complex here has one central atom, and is given in its lowest form found, with whatever number of bound waters that has. Ions and ligands are crossed to fill series, so many of these species would really precipitate, polymerise or react further, or form too slowly to be seen, and none of that is considered.", "series": ["Binding of NH₃, to give M(II) with 1 × ammonia, at a net charge of +2", "Binding of L, with a charge of 0, to give Ru(II) with 1 × L, at a net charge of +2", "Binding of NH₃, to give Ru(II) with n × ammonia, at a net charge of +2"], "method": {"solvent": "There are two models of the water, both inside a continuum. The fuller one gives each solute 12 explicit outer waters, beyond any that are bound to its centre. The other has no outer waters. The continuum has no hydrogen bonds, and hydrates small or highly charged ions too weakly, so without outer waters a reaction that neutralises charge is often too favourable by many powers of ten.", "structures": "The learned potential OrbMol-v2, with a cheap continuum and corrections from DFT, searched the number of bound waters, the donors, the protons' places, the shape and the conformation. The lowest forms were then relaxed in B3LYP-D4 by PySCF, in C-PCM water with SMD's radii, with def2-SVP on H to F, def2-TZVP on heavier atoms (less the main groups' f functions), and diffuse functions on N, chalcogens and halogens. They were ranked by their free energy in ωB97M-V, the main method, less 8 kJ/mol for each bound water, which is our estimate of its gain from outer waters. The lowest was given outer waters, as were any close second and any likely form with one or two more bound waters, which may last only among outer ones. The lowest of those was then taken, by that method and the potential's vibrations, or by DFT's own where those were in doubt. It's used in every method. The model with no outer waters uses the form from which that cluster was begun, which needn't be its own lowest. Except under its clusters, a species is described below as it is with no outer waters.", "outer_waters": "The learned potential searched about 250 arrangements of the outer waters on that form, and B3LYP-D4 relaxed the whole of the likeliest cluster in which the solute keeps its protons and ligands. Its vibrations are from one-sided differences of DFT's forces, less the potential's estimate of their anharmonic error. A solute X has the chemical potential of X(H₂O)₁₂, less that of (H₂O)₁₂ at a twelfth of the liquid's concentration. One minimum so stands for the liquid's many arrangements. Bound waters may come off as it relaxes, which leaves more than 12 outer ones, and those further ones are subtracted at water's own chemical potential. The solute's conformation isn't searched again among the waters, so it may keep an inner hydrogen bond that they would really open. A free ligand, or an ion with only water's ligands, usually has the mean of two or three independent searches. Any CCSD(T) value with outer waters is ωB97M-V's, plus what CCSD(T) changes in the reaction without them, in which each proton is for this counted as H₃O⁺ less H₂O. There is none if a species has another form among the waters.", "free_energies": "All methods share the terms for nuclear motion: a rigid rotor with B3LYP-D4's unscaled harmonic vibrations, from differences of its forces, with Grimme's free-rotor entropy for modes under about 100 cm⁻¹. Small imaginary wavenumbers, which waters' nearly free turns often give, count as real. The terms include the spin's multiplicity and the symmetry number, which for a complex and its clusters is that of its donors on the nearest ideal polyhedron, halved if it's chiral and its ligand isn't. A linear complex has the whole molecule's, if that is larger. Other forms, conformers and orbital degeneracy aren't counted. Solutes are at 1 mol/L, and water is the pure liquid.", "energies": "Final energies are single points by PySCF, in the def2-TZVPD basis with density fitting, in SMD's continuum of water at 25 °C, with SMD18's radii for Br and I and at least 2 Å for each metal. Elements past Kr have def2's scalar-relativistic core potentials, and there is no other relativity, no spin–orbit coupling and no counterpoise correction. The second continuum is C-PCM, with 1.2 times the van der Waals radii (1.32 Å for H, and at least 2.4 Å for metals) and no surface tensions. The values in a vacuum are on the same structures. There most ions with two or more negative charges don't bind their last electrons, which only the basis holds in. CCSD(T) is a composite estimate of its basis limit in a vacuum, with ωB97M-V's solvation energy added: Hartree–Fock in quadruple zeta, MP2's correlation extrapolated from triple and quadruple zeta (both by PySCF), and Psi4's DLPNO-CCSD(T) less its local MP2 in triple zeta, with its normal cut-offs, but for a tight one on pairs and looser ones on triples. The bases are jun-cc-pV(n+d)Z for H, B to F and Al to Cl, cc-pwCVnZ for the d block, and aug-cc-pwCVnZ less its highest diffuse shell for the heavier p block, with core potentials from Cu on. The d block's outer cores and the heavier p block's d shells are correlated, and other cores are frozen. On 14 small reactions of ours, the local approximation was 0.014 eV (0.6% of their mean size) from canonical CCSD(T) on average, and at most 0.04 eV (3%), and bound every complex a little too weakly.", "water": "With outer waters, a water molecule's chemical potential is the step from (H₂O)₁₂ to (H₂O)₁₃, by the means of about 16 searches of each. Without them, it's that of one molecule in the continuum, at 55.34 mol/L.", "properties": "Charges, spins and Wiberg's bond orders are of ωB97M-V's orbitals in SMD, in intrinsic atomic orbitals that are built on the free atoms' Hartree–Fock orbitals. The frontier levels are that calculation's too, where the lowest empty one is often a diffuse state, and the dipole is about the centre of mass.", "tests": "Of 464 species that were searched again with twice the starts, 13 came out over 14 kJ/mol lower with outer waters, which is 2.5 powers of ten in a constant, and 13 as much higher. The largest fall was 25 kJ/mol. Of 925 searches of outer waters on ions that had several, 1 ended over 25 kJ/mol above their middle one, or the lower of two. Such a stray is left out, but wouldn't be noticed in a complex with a ligand, which nearly always has only one. In 189 reactions with no outer waters, ωB97M-V/def2-QZVPPD was 2.9 kJ/mol from the main method on average (4.2% of their free energies' mean size). In 189 reactions with no outer waters, ωB97M-V by Psi4 was 0.9 kJ/mol from the main method on average (1.3% of their free energies' mean size).", "runs": "The runs below include those on rival forms, whose warnings needn't apply to the forms that are used."}, "doubts": ["Some of these results are doubtful; see the notes after them."], "results": [{"model": "with 12 outer waters", "equation": "[Ru(H₂O)₆]²⁺ + NH₃ ⇌ [Ru(NH₃)(H₂O)₅]²⁺ + H₂O", "known_error": "Against 553 binding constants that were measured, or follow from measured constants, ωB97M-V's values with 12 outer waters were 2.5 powers of ten off on average (50% of their mean size), with a mean error of +1.8. The other methods' average misses were: PBE0-D3(BJ) 3.3, r²SCAN-D4 2.9, CCSD(T) 2.5 (on 131). Between like-charged cases that differ only in the ion or the ligand, the 2741 changes were off by 67% of their measured mean size, and 92% of the 1754 of a power of ten or more had the right sign. Within one oxidation state, the 2708 changes were off by 67% of their measured mean size, and 92% of the 1736 of a power of ten or more had the right sign. The check of ωB97M-V, whose marks were 2 powers of ten, 50% and 85%, was missed. For the 270 with a ligand that we class, like this one, as binding by one donor, the mean error was +0.3, with a standard deviation of 1.9. For the 78 with this case's charges, the mean error was +2.4, with a standard deviation of 1.8. For the 23 with this ligand, the mean error was +1.3, with a standard deviation of 1.1. Too few have this ion to give an error for those.", "scatter": "Independent searches of one solute's outer waters scatter by about 6 kJ/mol, which here is a standard deviation of about 1.3 in the value.", "log₁₀ K of binding": {"ωB97M-V": 9.1, "PBE0-D3(BJ)": 10.3, "r²SCAN-D4": 9.8, "CCSD(T)": 9.7}, "agreement": "The 4 methods agree in sign, and span 1.2, or 13% of ωB97M-V's value. They share the structures and the model of the water, whose errors aren't in that spread."}, {"model": "with no outer waters", "equation": "[Ru(H₂O)₆]²⁺ + NH₃ ⇌ [Ru(NH₃)(H₂O)₅]²⁺ + H₂O", "known_error": "Against 553 binding constants that were measured, or follow from measured constants, ωB97M-V's values with no outer waters were 9.3 powers of ten off on average (185% of their mean size), with a mean error of +9.3. The other methods' average misses were: PBE0-D3(BJ) 10.0, r²SCAN-D4 10.1, LC-ωPBE-D3(BJ) 10.4, CCSD(T) 9.1 (on 188). Between like-charged cases that differ only in the ion or the ligand, the 2741 changes were off by 121% of their measured mean size, and 93% of the 1754 of a power of ten or more had the right sign. Within one oxidation state, the 2708 changes were off by 120% of their measured mean size, and 93% of the 1736 of a power of ten or more had the right sign. The check of ωB97M-V, whose marks were 2 powers of ten, 50% and 85%, was missed. For the 270 with a ligand that we class, like this one, as binding by one donor, the mean error was +6.9, with a standard deviation of 5.1. For the 78 with this case's charges, the mean error was +4.3, with a standard deviation of 3.5. For the 23 with this ligand, the mean error was +3.0, with a standard deviation of 1.5. Too few have this ion to give an error for those.", "log₁₀ K of binding": {"ωB97M-V": 9.7, "PBE0-D3(BJ)": 11.1, "r²SCAN-D4": 10.7, "LC-ωPBE-D3(BJ)": 10.8, "CCSD(T)": 10.3}, "agreement": "The 5 methods agree in sign, and span 1.4, or 14% of ωB97M-V's value. They share the structures and the model of the water, whose errors aren't in that spread.", "in_another_continuum": {"ωB97M-V in C-PCM": 9.4}}], "free_energy's_parts_kJ_per_mol": {"ωB97M-V energy in a vacuum": -69.3, "ωB97M-V SMD solvation": 5.8, "B3LYP-D4 nuclear motion, with spin and symmetry": 8.2, "total with no outer waters": -55.3, "ωB97M-V change to the model with outer waters": 3.5, "total with 12 outer waters": -51.8}, "species": [{"species": "[Ru(H₂O)₆]²⁺", "spin": "singlet", "spins_tried": ["singlet"], "coordination_number": 6, "shape": "octahedral", "bonds_to_the_centre": [{"donor": "H₂O", "B3LYP-D4_lengths_Å": [2.135, 2.136, 2.136, 2.136, 2.136, 2.136], "ωB97M-V_bond_orders": [0.29, 0.29, 0.29, 0.29, 0.29, 0.29]}], "ωB97M-V_charges_e": {"Ru": 0.95, "H₂O, on average": 0.18}, "most_positive_proton": {"on": "O", "ωB97M-V_charge_e": 0.436, "B3LYP-D4_bond_length_Å": 0.972}, "ωB97M-V_levels_eV": {"highest filled": -8.436, "lowest empty": 0.302}, "ωB97M-V_dipole_D": 0.05, "ωB97M-V_SMD_solvation_energy_kJ_per_mol": -910.0, "CCSD_T1_diagnostic": 0.0131, "B3LYP-D4_zero_point_energy_kJ_per_mol": 397.6, "B3LYP-D4_symmetric_stretch_of_the_bonds_to_the_centre_cm⁻¹": 395, "symmetry_number": 24, "searched": {"relaxations by the learned potential": 264, "constitutions ranked by DFT": 4, "forms that DFT began to relax": 5}, "its_clusters_with_outer_waters": [{"hydrogen_bonds_given_to_the_outer_waters": 12, "hydrogen_bonds_taken_from_them": 4, "ωB97M-V_charge_on_them_e": 0.64, "B3LYP-D4_bonds_to_the_centre_Å": {"H₂O": [2.15, 2.151, 2.154, 2.156, 2.156, 2.159]}, "ωB97M-V_chemical_potential_less_that_with_no_outer_waters_kJ_per_mol": -32.8}, {"hydrogen_bonds_given_to_the_outer_waters": 12, "hydrogen_bonds_taken_from_them": 5, "ωB97M-V_charge_on_them_e": 0.59, "B3LYP-D4_bonds_to_the_centre_Å": {"H₂O": [2.145, 2.152, 2.152, 2.159, 2.161, 2.165]}, "ωB97M-V_chemical_potential_less_that_with_no_outer_waters_kJ_per_mol": -34.3}, {"hydrogen_bonds_given_to_the_outer_waters": 12, "hydrogen_bonds_taken_from_them": 5, "ωB97M-V_charge_on_them_e": 0.61, "B3LYP-D4_bonds_to_the_centre_Å": {"H₂O": [2.147, 2.152, 2.154, 2.155, 2.155, 2.16]}, "ωB97M-V_chemical_potential_less_that_with_no_outer_waters_kJ_per_mol": -34.3}]}, {"species": "NH₃", "spin": "singlet", "most_positive_proton": {"on": "N", "ωB97M-V_charge_e": 0.304, "B3LYP-D4_bond_length_Å": 1.023}, "ωB97M-V_most_negative_donor's_charge_e": -0.91, "ωB97M-V_levels_eV": {"highest filled": -10.225, "lowest empty": 1.528}, "ωB97M-V_dipole_D": 2.06, "ωB97M-V_SMD_solvation_energy_kJ_per_mol": -13.8, "CCSD_T1_diagnostic": 0.0081, "B3LYP-D4_zero_point_energy_kJ_per_mol": 88.7, "symmetry_number": 3, "searched": {"relaxations by the learned potential": 88, "constitutions ranked by DFT": 1, "forms that DFT began to relax": 1}, "its_clusters_with_outer_waters": [{"hydrogen_bonds_given_to_the_outer_waters": 0, "hydrogen_bonds_taken_from_them": 1, "ωB97M-V_charge_on_them_e": -0.11, "ωB97M-V_chemical_potential_less_that_with_no_outer_waters_kJ_per_mol": 13.4}, {"hydrogen_bonds_given_to_the_outer_waters": 0, "hydrogen_bonds_taken_from_them": 1, "ωB97M-V_charge_on_them_e": -0.12, "ωB97M-V_chemical_potential_less_that_with_no_outer_waters_kJ_per_mol": 7.4}, {"hydrogen_bonds_given_to_the_outer_waters": 1, "hydrogen_bonds_taken_from_them": 1, "ωB97M-V_charge_on_them_e": -0.1, "ωB97M-V_chemical_potential_less_that_with_no_outer_waters_kJ_per_mol": 12.0}]}, {"species": "[Ru(NH₃)(H₂O)₅]²⁺", "spin": "singlet", "spins_tried": ["singlet"], "coordination_number": 6, "shape": "octahedral", "opposite_each_other": ["H₂O and H₂O", "H₂O and H₂O", "H₂O and NH₃"], "bonds_to_the_centre": [{"donor": "NH₃", "B3LYP-D4_lengths_Å": [2.099], "ωB97M-V_bond_orders": [0.44]}, {"donor": "H₂O", "B3LYP-D4_lengths_Å": [2.139, 2.142, 2.143, 2.145, 2.183], "ωB97M-V_bond_orders": [0.29, 0.29, 0.29, 0.29, 0.24]}], "ωB97M-V_charges_e": {"Ru": 0.9, "NH₃": 0.26, "H₂O, on average": 0.17}, "most_positive_proton": {"on": "O", "ωB97M-V_charge_e": 0.435, "B3LYP-D4_bond_length_Å": 0.972}, "ωB97M-V_levels_eV": {"highest filled": -8.259, "lowest empty": 0.355}, "ωB97M-V_dipole_D": 0.39, "ωB97M-V_SMD_solvation_energy_kJ_per_mol": -887.2, "CCSD_T1_diagnostic": 0.0133, "B3LYP-D4_zero_point_energy_kJ_per_mol": 433.3, "symmetry_number": 4, "searched": {"relaxations by the learned potential": 264, "constitutions ranked by DFT": 4, "forms that DFT began to relax": 5}, "B3LYP-D4_harmonic_wavenumbers_cm⁻¹": "27i 43 56 72 110 122 123 125 144 156 158 161 183 187 192 351 373 383 384 387 456 509 544 557 560 568 640 677 701 708 715 728 736 1287 1591 1593 1594 1596 1598 1602 1603 3426 3524 3526 3728 3730 3731 3733 3739 3798 3800 3801 3802 3811", "B3LYP-D4_atoms_Å": "Ru 0.000 0.000 0.000; N -1.932 -0.524 0.632; H -2.082 -0.379 1.635; H -2.148 -1.510 0.455; H -2.665 0.014 0.158; O 2.022 0.551 -0.610; O 0.572 -2.061 0.126; O -0.544 2.064 -0.181; O -0.606 -0.299 -2.035; O 0.600 0.281 2.034; H 2.515 -0.163 -1.048; H 2.059 1.299 -1.229; H 0.746 -2.357 1.036; H 1.382 -2.273 -0.367; H -1.448 2.218 -0.503; H -0.490 2.552 0.658; H 0.062 -0.013 -2.681; H -0.784 -1.229 -2.254; H 1.469 0.708 2.120; H -0.005 0.831 2.560", "its_clusters_with_outer_waters": [{"hydrogen_bonds_given_to_the_outer_waters": 11, "hydrogen_bonds_taken_from_them": 4, "ωB97M-V_charge_on_them_e": 0.51, "B3LYP-D4_bonds_to_the_centre_Å": {"NH₃": [2.101], "H₂O": [2.152, 2.154, 2.155, 2.166, 2.216]}, "ωB97M-V_chemical_potential_less_that_with_no_outer_waters_kJ_per_mol": -28.4}], "the_first_cluster's_B3LYP-D4_atoms_Å": "Ru 0.000 0.000 0.000; N -1.841 -0.050 1.012; H -1.731 0.141 2.011; H -2.306 -0.960 0.944; H -2.511 0.641 0.666; O 1.977 0.069 -0.997; O 0.250 -2.116 0.319; O -0.198 2.136 -0.301; O -1.033 -0.338 -1.860; O 0.926 0.360 1.909; H 2.090 -0.583 -1.731; H 2.069 0.941 -1.444; H 0.950 -2.323 0.996; H 0.530 -2.607 -0.497; H -1.130 2.441 -0.466; H 0.048 2.583 0.546; H -0.535 -0.035 -2.659; H -1.293 -1.288 -2.027; H 1.902 0.248 1.861; H 0.758 1.288 2.195; O -2.300 -3.120 0.495; H -1.347 -2.889 0.595; H -2.410 -3.980 0.929; O 0.880 -3.459 -1.958; H 1.385 -4.286 -1.930; H 1.397 -2.830 -2.519; O -1.808 -2.873 -2.242; H -2.130 -3.062 -1.332; H -0.906 -3.262 -2.254; O 2.215 -2.631 2.088; H 2.832 -1.907 1.836; H 2.687 -3.453 1.882; O 1.572 2.440 -2.310; H 0.894 2.568 -1.602; H 2.040 3.281 -2.414; O 2.126 -1.454 -3.269; H 2.961 -1.499 -3.758; H 1.565 -0.782 -3.727; O 3.475 -0.344 1.226; H 3.141 -0.172 0.312; H 4.335 0.093 1.303; O 0.457 0.576 -3.951; H 0.866 1.372 -3.533; H 0.061 0.869 -4.785; O 0.136 2.949 2.267; H -0.843 3.067 2.388; H 0.564 3.735 2.635; O -3.571 0.720 -1.778; H -2.666 0.335 -1.878; H -3.916 0.806 -2.679; O -2.569 3.030 2.249; H -2.735 3.031 1.278; H -3.026 3.815 2.586; O -2.754 2.940 -0.527; H -2.946 3.749 -1.023; H -3.173 2.191 -1.033"}], "notes_on_the_results": {"doubts": ["[Ru(H₂O)₆]²⁺: In a cluster with outer waters: It has an imaginary wavenumber of 140i cm⁻¹, which was counted as real, so it may not be a minimum."]}, "run_times": ["a search by a learned potential (OrbMol-v2, with a cheap continuum), with single points by B3LYP-D4 in C-PCM water in PySCF, 4 runs (3 to 23 atoms): 18 to 154 s each on 8 vCPUs (AMD EPYC, Intel Xeon).", "relaxation of the likeliest forms by B3LYP-D4 in C-PCM water, in PySCF, 2 runs (19 to 20 atoms): 277 to 365 s each on 8 vCPUs (AMD EPYC).", "a search by a learned potential (OrbMol-v2, with a cheap continuum), with single points and forces by B3LYP-D4 in C-PCM water in PySCF, 2 runs (19 to 20 atoms): 185 to 191 s each on 8 vCPUs (AMD EPYC).", "relaxation of the likeliest forms by B3LYP-D4 in C-PCM water, in PySCF, 2 runs (3 to 4 atoms): 17 to 23 s each on 4 vCPUs (AMD EPYC).", "vibrations by B3LYP-D4 in C-PCM water, in PySCF, 2 runs (3 to 4 atoms): 5 to 7 s each on 4 vCPUs (AMD EPYC).", "def2-TZVPD single points in PySCF, in four functionals in SMD water, and in ωB97M-V also in C-PCM and a vacuum, 9 runs (3 to 20 atoms): 11 to 420 s each on 4 vCPUs (AMD EPYC, Intel Xeon).", "vibrations by B3LYP-D4 in C-PCM water, in PySCF, 2 runs (19 to 20 atoms): 309 to 355 s each on 16 vCPUs (AMD EPYC, Intel Xeon).", "a search of outer waters by a learned potential (OrbMol-v2, with a cheap continuum), 7 runs (40 to 56 atoms): 514 to 1,328 s each on 32 vCPUs (AMD EPYC).", "relaxation with outer waters by B3LYP-D4 in C-PCM water, in PySCF, 7 runs (40 to 56 atoms): 252 to 1,156 s each on 16 vCPUs (AMD EPYC).", "vibrations with outer waters by B3LYP-D4 in C-PCM water, in PySCF, 11 runs (40 to 56 atoms): 763 to 2,234 s each on 32 vCPUs (AMD EPYC, Intel Xeon).", "def2-TZVPD single points in PySCF, in three functionals in SMD water, 4 runs (55 to 56 atoms): 949 to 1,319 s each on 16 vCPUs (AMD EPYC, Intel Xeon).", "def2-TZVPD single points in PySCF, in three functionals in SMD water, 3 runs (40 atoms): 663 to 699 s each on 8 vCPUs (AMD EPYC)."]}